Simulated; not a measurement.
{"formula": "Ni2Ru2Rh", "space_group": "C2/m", "property": "optical response and colour of a metal", "method": {"name": "r²SCAN", "program": "dft", "known_error": "In our tests on 21 metals, its reflectance near 633 nm missed the measured one by 4 percentage points in the median, but by 19 to 28 in copper, TiN and AuAl₂, and in an earlier test by 38 in VN."}, "notes": ["The spectrum is that of independent particles, without local fields or spin–orbit coupling. The free electrons' damping isn't calculated, but taken as 0.1 eV. The transitions between bands are smeared by 0.1 eV, and their lifetimes, which would smooth peaks and dips, are left out.", "A reflectance is a flat surface's at normal incidence, and the colour is that of its mirror reflection in daylight. They and ε are means over polarisations. The film is free-standing and has that mean ε, and the sunlight is AM1.5G. The sphere is far smaller than the wavelength, and a value for a range is a mean over photon energy.", "The lowest plasmon is taken as the first energy at which ε₁ rises through zero with an ε₂ under 2, or under 5 if that zero is sharp. The strongest peak of energy loss can lie far higher. Over 8 eV ε₁ often grazes zero, so the plasmon can be many eV wide, and another zero could have counted. Its energy hasn't been tested against measurement."], "structure": {"cell": {"a": 8.228, "b": 3.642, "c": 8.263, "beta": 91.28}, "sites": [["Ni", "4i", 0.0478, 0, 0.3469], ["Ni", "4i", 0.1472, 0, 0.0474], ["Ru", "4i", 0.3513, 0, 0.4543], ["Ru", "4i", 0.45, 0, 0.1461], ["Rh", "4i", 0.2507, 0, 0.7549]], "relaxed_in": "r²SCAN", "starting_structure": "a calculated one from the Alexandria database"}, "values": {"unscreened_plasma_energy_of_free_electrons_eV": 4.81, "least_unscreened_plasma_energy_over_polarisations_eV": 3.97, "polarisation_of_plasmon_and_onset": "in the direction in which the crystal conducts best", "lowest_plasmon_eV": 9.44, "interband_onset_eV": null, "reflectance_percent": {"450 nm": 75, "550 nm": 77, "633 nm": 78, "650 nm": 79}, "permittivity_at_633_nm": {"ε1": -32, "ε2": 44}, "interband_ε2": {"0.5 eV": 147, "0.75 eV": 123, "1 eV": 100, "1.25 eV": 85, "1.5 eV": 73, "2 eV": 41, "3 eV": 19, "5 eV": 5.4}, "plasmonic_quality_−ε1/ε2_at_633_nm": 0.73, "colour_CIELAB": {"L*": 90, "a*": 0, "b*": 2, "C*": 2}, "sunlight_absorbed_by_an_opaque_piece_percent": 22, "daylight_through_a_10_nm_film_percent": 8, "width_of_hyperbolic_range_eV": 0.0, "absorption_of_a_small_sphere_in_water_um2_per_um3": {"400 to 700 nm": 6.6, "700 to 1350 nm": 1.7}, "mean_interband_ε2_from_800_to_2500_nm": 103}, "ground_state": {"method": "r²SCAN", "program": "dft", "energy_above_hull_meV_per_atom": 88, "magnetic_order": "none"}, "notes_on_the_results": {"notes": ["The free electrons' plasma energy is 4.81 eV (5.4 at 22° from c, 5.0 along b and 4.0 at 20° from a). The plasmon is given for light polarised in the direction in which the crystal conducts best. With the transitions between bands, the lowest plasmon lies at 9.44 eV, where that polarisation's ε₁ rises through zero and ε₂, with the free electrons' part, is 1.9.", "For light polarised in the direction in which the crystal conducts best, the ε₂ of the transitions between bands is already over 1 at 0.3 eV, the lowest energy that is looked at, so no onset is given. A clear window, in which it stays under 1 just above the plasmon, is looked for only where the plasmon lies under 5 eV.", "The absorption of a small sphere of it in water has no strong, clear peak between 0.5 and 5 eV, but rises to 75 μm² per μm³ by 5 eV. The sphere's plasmon needs ε₁ near −3.5 and a small ε₂.", "From 0.48 eV to 1.21 eV, ε₁ is negative for one polarisation and positive for another. But to count as hyperbolic it has to be larger in size than ε₂ in both, and no such range is 0.05 eV wide. Within that stretch it comes nearest at 0.96 eV, where ε is −42 + 110i along c and 15 + 105i along a."]}, "run_times": {"this_property": ["r²SCAN single point with independent-particle optics (10 atoms, 576 k-points, 144-point k-mesh for the optics, 177 bands, k·p interpolation between the k-points): 4.1 min on 16 vCPUs (Intel Xeon)."]}}